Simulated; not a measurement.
{"fragment": "SiH3F", "formula": "SiH3F", "face": "Mo(321)", "about": "Part of a network of reactions for the thermal atomic layer deposition of Mo on itself. The slab was cut from the crystal at rev-vdW-DF2's lattice (a = 3.149 Å), and is 8.2 Å thick, with its lowest 45% of atoms held. It has narrow (110) terraces, between close-packed steps. In rev-vdW-DF2's tests of this slab with Cl, CO and an adatom, a finer k-mesh than the energies' moved an energy of adsorption by up to 0.02 eV (0.9%), a wider cell (where the site was the same) by 0.010 eV (0.5%), and more held layers by 0.007 eV (0.4%), where the percentages are of those energies' mean size.", "method": "Plane-wave PAW DFT. rev-vdW-DF2 made the structures and vibrations, from starts that learned potentials proposed, and r²SCAN+rVV10, optB88-vdW and RPBE are single points on those structures. optB88-vdW is close kin to rev-vdW-DF2, so their agreement shows little, and RPBE has no dispersion, so it binds large fragments too weakly. A star marks what is adsorbed. Each fragment is alone in its cell on a clean face, where a film that grows is crowded and rough. Energies are electronic, with no zero-point energy unless they say so. The slab is Mo66, with its lowest 30 atoms held, in a cell of 1.11 nm² by 25 Å, with a dipole correction. Its k-mesh is 2×2 shifted for structures and 3×3 for energies, which are extrapolated from a Gaussian smearing of 0.2 eV. Each energy had a search for lower electronic states. rev-vdW-DF2's also tested for a magnet, and the other methods have spin only where it found one. Free molecules and solids were relaxed in rev-vdW-DF2 too, in cells and meshes of their own, and each method has one cutoff for them and the slab. Atoms count as bonded within 1.22 times the sum of their covalent radii plus 0.1 Å, and hollows of different stacking aren't told apart. Wavenumbers are with the slab held still, so by the reduced mass the stretch of a bond to one of its atoms is too low, by up to about half where that atom is much the lighter.", "search": "The learned potential PET-MAD relaxed 40 starts, which were made by bringing the free molecule down onto the face, and as that could put its centre on the slab, 24 more that were docked. It then tried 16 changes to the lowest. Another learned potential relaxed 96 more starts. DFT relaxed 2 of the proposed structures.", "known_errors": ["Against 9 binding energies of H, O and small molecules on Ru, Rh and Ir, derived from measurements, the mean absolute error was 0.33 eV (29% of the mean size) in rev-vdW-DF2, 0.49 (43%) in r²SCAN+rVV10, 0.33 (29%) in optB88-vdW and 0.29 (25%) in RPBE. In rev-vdW-DF2, all of them were too strong. RPBE's error is mostly that of NH₃ and two alkanes, which it binds too weakly or not at all. In rev-vdW-DF2, 7 differences between them of over 0.2 eV (0.61 on average) were 25% off, and 100% had the right sign. So rev-vdW-DF2 missed our pass mark (0.2 eV and 25%, with differences under 50% off and 85% right in sign). Trends between faces are barely tested. No measured case had a halogen, a precursor or a large ligand, or was on Mo or a compound.", "A random 75 early fragments were searched again, about three times as hard and from another seed. In rev-vdW-DF2 that found a state over 0.1 eV lower (3% of a mean formation energy) in 6 of them, by at most 0.8 eV. The larger ones among them had had about 50 to 65 starts on PET-MAD, where later ones have 112."], "first_starts_that_became_something_else_on_PET-MAD": {"SiH2F* + H*": 27, "SiF* + 3 H*": 5, "SiHF* + 2 H*": 4, "SiH* + F* + 2 H*": 1}, "adsorption_energy_eV": {"reaction": "SiH3F(g) → SiH3F*", "rev-vdW-DF2": -2.31, "r²SCAN+rVV10": -2.69, "optB88-vdW": -2.13, "RPBE": -1.73, "range": "0.96 eV, 43% of their mean size (0.56 eV without RPBE)", "signs": "agree"}, "formation_energy_eV": {"reaction": "HF(g) + SiH4(g) → SiH3F* + H2(g)", "rev-vdW-DF2": -3.41, "r²SCAN+rVV10": -3.84, "optB88-vdW": -3.29, "RPBE": -2.71, "range": "1.13 eV, 34% of their mean size (0.55 eV without RPBE)", "signs": "agree"}, "desorption": {"about": "Whole, by detailed balance with an ideal gas, assuming that every collision sticks with no barrier, on 15 sites a nm². It may react sooner. The adsorbate's atoms vibrate harmonically on a rigid slab, with imaginary modes and those under 50 cm⁻¹ raised to that, which understates the entropy of what is loosely bound.", "°C": [200, 300, 400], "rev-vdW-DF2_zero_point_change_on_adsorbing_eV": -0.04, "free_energy_of_adsorption_at_10_Pa_eV": {"rev-vdW-DF2": [-1.12, -0.87, -0.62], "r²SCAN+rVV10": [-1.5, -1.25, -1.0], "optB88-vdW": [-0.94, -0.69, -0.44], "RPBE": [-0.55, -0.3, -0.05]}, "log10_rate_constant_per_s": {"rev-vdW-DF2": [-7.9, -3.6, -0.6], "r²SCAN+rVV10": [-11.9, -7.0, -3.5], "optB88-vdW": [-6.0, -2.0, 0.7], "RPBE": [-1.8, 1.4, 3.6], "range": [10.1, 8.4, 7.1], "range_without_RPBE": [5.9, 5.0, 4.2]}}, "in_rev-vdW-DF2": {"bonded": "Si to 3 Mo; H to 1 Mo (×3)", "bonds_to_the_slab_Å": {"Si2–Mo(s)": [2.47, 2.55, 2.62], "H3–Mo(s)": [1.81], "H4–Mo(s)": [1.9], "H5–Mo(s)": [1.86]}, "own_bonds_Å": {"F1–Si2": 1.61, "Si2–H3": 1.78, "Si2–H4": 1.67, "Si2–H5": 1.69}, "bader_charge_e": -0.71, "bader_charges_e": {"F1": -0.85, "Si2": 1.73, "H3": -0.45, "H4": -0.58, "H5": -0.56}, "work_function_eV": {"clean": 4.45, "with_it": 4.83}, "d_band_centre_of_the_bonded_atoms_when_clean_eV": -0.17, "largest_move_of_a_slab_atom_Å": 0.19, "wavenumbers_cm-1": "97 106 228 254 287 364 442 626 841 869 1170 1240 1347 1468 1582", "structure_Å": "F1 0.00 0.00 2.99; Si2 0.34 0.60 1.53; H3 -1.32 0.25 0.97; H4 0.00 2.20 1.85; H5 2.00 0.58 1.86; Mo(s) -0.64 0.23 -0.71; Mo(s) 0.33 2.77 0.07; Mo(s) 2.40 0.72 0.05"}, "doubts": ["Some of these results are doubtful; see the notes after them."], "notes_on_the_results": {"doubts": ["In DFT 1 of its 2 starts didn't stay whole, and the lowest of those became SiH2F* + H*, so this minimum may be a high and short-lived one, whose energy is no guide to how strongly the face binds it."]}, "run_times": ["a search for a fragment's poses with the learned potential PET-MAD (71 atoms): 250 s on 16 vCPUs (AMD EPYC).", "relaxations with a learned potential, and not DFT (71 atoms): 29 s on one shared H100.", "rev-vdW-DF2 relaxation of a slab, 3 runs (66 to 71 atoms): 29 to 496 s each on 16 vCPUs (AMD EPYC, Intel Xeon).", "rev-vdW-DF2 single point on a slab, with a search for lower electronic states, 3 runs (66 to 71 atoms): 16 to 429 s each on 16 vCPUs (AMD EPYC, Intel Xeon).", "r²SCAN+rVV10 single point on a slab, with a search for lower electronic states, 2 runs (66 to 71 atoms): 117 to 154 s each on 16 vCPUs (AMD EPYC).", "optB88-vdW single point on a slab, with a search for lower electronic states, 2 runs (66 to 71 atoms): 36 to 217 s each on 16 vCPUs (AMD EPYC, Intel Xeon).", "RPBE single point on a slab, with a search for lower electronic states, 2 runs (66 to 71 atoms): 34 to 63 s each on 16 vCPUs (AMD EPYC).", "rev-vdW-DF2 force constants of an adsorbate by finite differences in the DFT code (71 atoms): 599 s on 16 vCPUs (Intel Xeon)."]}